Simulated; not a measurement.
{"material": "amorphous Sc₀.₇Zr₀.₃O₁.₆₅ on 4H-SiC", "family": "amorphous insulators on GaN and silicon carbide", "design": {"channel": "4H-SiC", "host": "Sc", "guest": "Zr", "share": 0.3, "nitrogen": 0}, "what": "one periodic stack of amorphous Sc₀.₇Zr₀.₃O₁.₆₅ and 4H-SiC(0001), with two interfaces", "formula": "Sc26Zr11C120H24O73Si120", "method": "Quenched from the melt with the learned potential PET-MAD, and partly relaxed in r²SCAN with the channel's inner planes held. The barriers use this stack's line-up, HSE06 edges for the channel, and dielectric-dependent PBE0 edges for the vibrating glass. The channel is two mirrored halves, whose backs are capped with hydrogen and face each other across a gap.", "check_against_measurements": {"summary": "Barriers for holes were compared with 18 photoemission values from three groups, mostly of simple oxides on GaN. A change of insulator within one group's values was 0.63 eV off, against 1.03 eV for predicting no change, but among the metal oxides alone it was hardly better than predicting no change. Barriers for electrons failed the same check (1.6 eV off, no better than no change), and oxynitrides, the interface's own dipole and the other properties are unchecked.", "properties": {"barrier for holes": {"bar": "missed, with an error in a change of 0.63 eV, where 0.5 was allowed and predicting no change gives 1.03", "least_change_taken_as_resolved": "0.65 eV"}}, "failed": {"barrier for electrons": "an error in a change of 1.63 eV, against a bar of 0.50 and 1.60 for predicting no change"}}, "known_limit": "Against 12 measured cases on GaN and SiC, ten of this method's conduction edges were within about 0.8 eV, as often high as low. MgO's was about 3 eV too low, and that of an oxide of Al and Ti 1.5 eV too high. So a change in the barrier for electrons between insulators was no better than predicting none.", "caveats": ["By our own rule, a cell is partly crystallised if its cations' strongest Bragg peak is over half a perfect crystal's. Glassy ones have 0.15 to 0.4 of it, and some lie between.", "The hybrid's gaps of these glasses can miss those of real films by about 2 eV either way. Silica's is 9.9 eV against a measured 8.9 (Afanas'ev and Stesmans, 2000), and MgO's barriers on GaN are 2.3 eV for holes and 0.1 for electrons, against a measured 1.2 and 2.8 (Supardan and colleagues, 2019)."], "quench_ps": 14.1, "partly_crystallised": false, "strongest_bragg_peak_of_the_cations": 0.29, "barriers_ev": {"electrons": 0.425, "holes": 2.261}, "r2scan_gap_at_one_k_point_ev": 2.816, "largest_force_left_ev_angstrom": 0.099, "structure_from_learned_potential": {"lattice_angstrom": [[9.228, 5.328, 0.0], [-9.228, 5.328, 0.0], [0.0, 0.0, 43.719]], "sites_fractional": [["Si", 0.0013, 0.5038, 0.6278], ["Si", 0.1659, 0.8344, 0.6283], ["Si", 0.999, 0.0041, 0.6277], ["Si", 0.1655, 0.3356, 0.6262], ["Si", 0.3328, 0.6698, 0.6275], ["Si", 0.3327, 0.1712, 0.6271], ["Si", 0.5013, 0.5033, 0.6264], ["Si", 0.6673, 0.8375, 0.6279], ["Si", 0.5, 0.0036, 0.6271], ["Si", 0.6652, 0.3357, 0.6268], ["Si", 0.8355, 0.6704, 0.627], ["Si", 0.8322, 0.1686, 0.6271], ["C", 0.1669, 0.6693, 0.6125], ["C", 0.3327, 0.003, 0.6136], ["C", 0.1657, 0.1686, 0.6127], ["C", 0.3335, 0.5023, 0.6129], ["C", 0.5009, 0.8367, 0.6133], ["C", 0.4995, 0.3358, 0.6121], ["C", 0.6682, 0.6707, 0.6133], ["C", 0.8328, 0.0025, 0.6126], ["C", 0.6666, 0.1696, 0.6127], ["C", 0.833, 0.5025, 0.6131], ["C", 0.0003, 0.8372, 0.6132], ["C", 0.999, 0.3355, 0.613], ["Si", 0.1667, 0.6671, 0.5696], ["Si", 0.333, 0.0002, 0.5698], ["Si", 0.1663, 0.1666, 0.5694], ["Si", 0.3332, 0.5003, 0.5694], ["Si", 0.5002, 0.834, 0.5697], ["Si", 0.4998, 0.3336, 0.5691], ["Si", 0.6671, 0.6676, 0.5695], ["Si", 0.8331, 0.0002, 0.5695], ["Si", 0.6667, 0.1671, 0.5694], ["Si", 0.8334, 0.5006, 0.5696], ["Si", 0.0, 0.8339, 0.5697], ["Si", 0.9997, 0.3337, 0.5695], ["C", 0.1667, 0.5, 0.555], ["C", 0.3333, 0.8333, 0.555], ["C", 0.1667, 1.0, 0.555], ["C", 0.3333, 0.3333, 0.555], ["C", 0.5, 0.6667, 0.555], ["C", 0.5, 0.1667, 0.555], ["C", 0.6667, 0.5, 0.555], ["C", 0.8333, 0.8333, 0.555], ["C", 0.6667, 1.0, 0.555], ["C", 0.8333, 0.3333, 0.555], ["C", 0.0, 0.6667, 0.555], ["C", 0.0, 0.1667, 0.555], ["Si", 0.1667, 0.5, 0.5116], ["Si", 0.3333, 0.8333, 0.5116], ["Si", 0.1667, 1.0, 0.5116], ["Si", 0.3333, 0.3333, 0.5116], ["Si", 0.5, 0.6667, 0.5116], ["Si", 0.5, 0.1667, 0.5116], ["Si", 0.6667, 0.5, 0.5116], ["Si", 0.8333, 0.8333, 0.5116], ["Si", 0.6667, 1.0, 0.5116], ["Si", 0.8333, 0.3333, 0.5116], ["Si", 0.0, 0.6667, 0.5116], ["Si", 0.0, 0.1667, 0.5116], ["C", 0.1667, 0.6667, 0.4972], ["C", 0.3333, 0.0, 0.4972], ["C", 0.1667, 0.1667, 0.4972], ["C", 0.3333, 0.5, 0.4972], ["C", 0.5, 0.8333, 0.4972], ["C", 0.5, 0.3333, 0.4972], ["C", 0.6667, 0.6667, 0.4972], ["C", 0.8333, 0.0, 0.4972], ["C", 0.6667, 0.1667, 0.4972], ["C", 0.8333, 0.5, 0.4972], ["C", 0.0, 0.8333, 0.4972], ["C", 0.0, 0.3333, 0.4972], ["Si", 0.1667, 0.6667, 0.454], ["Si", 0.3333, 0.0, 0.454], ["Si", 0.1667, 0.1667, 0.454], ["Si", 0.3333, 0.5, 0.454], ["Si", 0.5, 0.8333, 0.454], ["Si", 0.5, 0.3333, 0.454], ["Si", 0.6667, 0.6667, 0.454], ["Si", 0.8333, 0.0, 0.454], ["Si", 0.6667, 0.1667, 0.454], ["Si", 0.8333, 0.5, 0.454], ["Si", 0.0, 0.8333, 0.454], ["Si", 0.0, 0.3333, 0.454], ["C", 1.0, 0.5, 0.4398], ["C", 0.1667, 0.8333, 0.4398], ["C", 0.0, 0.0, 0.4398], ["C", 0.1667, 0.3333, 0.4398], ["C", 0.3333, 0.6667, 0.4398], ["C", 0.3333, 0.1667, 0.4398], ["C", 0.5, 0.5, 0.4398], ["C", 0.6667, 0.8333, 0.4398], ["C", 0.5, 1.0, 0.4398], ["C", 0.6667, 0.3333, 0.4398], ["C", 0.8333, 0.6667, 0.4398], ["C", 0.8333, 0.1667, 0.4398], ["Si", 1.0, 0.5, 0.3965], ["Si", 0.1667, 0.8333, 0.3965], ["Si", 0.0, 0.0, 0.3965], ["Si", 0.1667, 0.3333, 0.3965], ["Si", 0.3333, 0.6667, 0.3965], ["Si", 0.3333, 0.1667, 0.3965], ["Si", 0.5, 0.5, 0.3965], ["Si", 0.6667, 0.8333, 0.3965], ["Si", 0.5, 1.0, 0.3965], ["Si", 0.6667, 0.3333, 0.3965], ["Si", 0.8333, 0.6667, 0.3965], ["Si", 0.8333, 0.1667, 0.3965], ["C", 0.1667, 0.6667, 0.382], ["C", 0.3333, 0.0, 0.382], ["C", 0.1667, 0.1667, 0.382], ["C", 0.3333, 0.5, 0.382], ["C", 0.5, 0.8333, 0.382], ["C", 0.5, 0.3333, 0.382], ["C", 0.6667, 0.6667, 0.382], ["C", 0.8333, 0.0, 0.382], ["C", 0.6667, 0.1667, 0.382], ["C", 0.8333, 0.5, 0.382], ["C", 0.0, 0.8333, 0.382], ["C", 0.0, 0.3333, 0.382], ["H", 0.1667, 0.6667, 0.3576], ["H", 0.3333, 0.0, 0.3576], ["H", 0.1667, 0.1667, 0.3576], ["H", 0.3333, 0.5, 0.3576], ["H", 0.5, 0.8333, 0.3576], ["H", 0.5, 0.3333, 0.3576], ["H", 0.6667, 0.6667, 0.3576], ["H", 0.8333, 0.0, 0.3576], ["H", 0.6667, 0.1667, 0.3576], ["H", 0.8333, 0.5, 0.3576], ["H", 0.0, 0.8333, 0.3576], ["H", 0.0, 0.3333, 0.3576], ["Si", 0.0028, 0.5037, 0.9991], ["Si", 0.1707, 0.8375, 0.9995], ["Si", 0.0029, 0.0036, 0.0002], ["Si", 0.1683, 0.3358, 0.0002], ["Si", 0.3357, 0.6683, 0.0003], ["Si", 0.3357, 0.1703, 0.0007], ["Si", 0.5031, 0.5003, 0.9998], ["Si", 0.6663, 0.8329, 0.9999], ["Si", 0.5032, 0.0023, 0.9998], ["Si", 0.6681, 0.3345, 0.9998], ["Si", 0.8358, 0.6679, 0.9996], ["Si", 0.8345, 0.169, 0.998], ["C", 0.1692, 0.6697, 0.0138], ["C", 0.3354, 0.0023, 0.0143], ["C", 0.1677, 0.1691, 0.0146], ["C", 0.3368, 0.5022, 0.0141], ["C", 0.5013, 0.834, 0.0145], ["C", 0.5024, 0.3354, 0.0146], ["C", 0.6693, 0.6674, 0.0141], ["C", 0.834, 0.0013, 0.0134], ["C", 0.6691, 0.1687, 0.0139], ["C", 0.836, 0.5023, 0.0137], ["C", 0.0023, 0.8349, 0.0137], ["C", 0.0007, 0.336, 0.0136], ["Si", 0.1671, 0.6672, 0.0574], ["Si", 0.3336, 0.0002, 0.0575], ["Si", 0.1666, 0.167, 0.0577], ["Si", 0.3341, 0.5005, 0.0575], ["Si", 0.5002, 0.8334, 0.0576], ["Si", 0.5004, 0.3337, 0.0576], ["Si", 0.6672, 0.6667, 0.0575], ["Si", 0.8334, 0.0005, 0.0571], ["Si", 0.6672, 0.1671, 0.0572], ["Si", 0.8339, 0.5004, 0.0573], ["Si", 0.0003, 0.8335, 0.0574], ["Si", 0.9996, 0.3337, 0.0571], ["C", 0.1667, 0.5, 0.0719], ["C", 0.3333, 0.8333, 0.0719], ["C", 0.1667, 1.0, 0.0719], ["C", 0.3333, 0.3333, 0.0719], ["C", 0.5, 0.6667, 0.0719], ["C", 0.5, 0.1667, 0.0719], ["C", 0.6667, 0.5, 0.0719], ["C", 0.8333, 0.8333, 0.0719], ["C", 0.6667, 1.0, 0.0719], ["C", 0.8333, 0.3333, 0.0719], ["C", 0.0, 0.6667, 0.0719], ["C", 0.0, 0.1667, 0.0719], ["Si", 0.1667, 0.5, 0.1152], ["Si", 0.3333, 0.8333, 0.1152], ["Si", 0.1667, 1.0, 0.1152], ["Si", 0.3333, 0.3333, 0.1152], ["Si", 0.5, 0.6667, 0.1152], ["Si", 0.5, 0.1667, 0.1152], ["Si", 0.6667, 0.5, 0.1152], ["Si", 0.8333, 0.8333, 0.1152], ["Si", 0.6667, 1.0, 0.1152], ["Si", 0.8333, 0.3333, 0.1152], ["Si", 0.0, 0.6667, 0.1152], ["Si", 0.0, 0.1667, 0.1152], ["C", 0.1667, 0.6667, 0.1296], ["C", 0.3333, 0.0, 0.1296], ["C", 0.1667, 0.1667, 0.1296], ["C", 0.3333, 0.5, 0.1296], ["C", 0.5, 0.8333, 0.1296], ["C", 0.5, 0.3333, 0.1296], ["C", 0.6667, 0.6667, 0.1296], ["C", 0.8333, 0.0, 0.1296], ["C", 0.6667, 0.1667, 0.1296], ["C", 0.8333, 0.5, 0.1296], ["C", 0.0, 0.8333, 0.1296], ["C", 0.0, 0.3333, 0.1296], ["Si", 0.1667, 0.6667, 0.1728], ["Si", 0.3333, 0.0, 0.1728], ["Si", 0.1667, 0.1667, 0.1728], ["Si", 0.3333, 0.5, 0.1728], ["Si", 0.5, 0.8333, 0.1728], ["Si", 0.5, 0.3333, 0.1728], ["Si", 0.6667, 0.6667, 0.1728], ["Si", 0.8333, 0.0, 0.1728], ["Si", 0.6667, 0.1667, 0.1728], ["Si", 0.8333, 0.5, 0.1728], ["Si", 0.0, 0.8333, 0.1728], ["Si", 0.0, 0.3333, 0.1728], ["C", 1.0, 0.5, 0.1871], ["C", 0.1667, 0.8333, 0.1871], ["C", 0.0, 0.0, 0.1871], ["C", 0.1667, 0.3333, 0.1871], ["C", 0.3333, 0.6667, 0.1871], ["C", 0.3333, 0.1667, 0.1871], ["C", 0.5, 0.5, 0.1871], ["C", 0.6667, 0.8333, 0.1871], ["C", 0.5, 1.0, 0.1871], ["C", 0.6667, 0.3333, 0.1871], ["C", 0.8333, 0.6667, 0.1871], ["C", 0.8333, 0.1667, 0.1871], ["Si", 1.0, 0.5, 0.2304], ["Si", 0.1667, 0.8333, 0.2304], ["Si", 0.0, 0.0, 0.2304], ["Si", 0.1667, 0.3333, 0.2304], ["Si", 0.3333, 0.6667, 0.2304], ["Si", 0.3333, 0.1667, 0.2304], ["Si", 0.5, 0.5, 0.2304], ["Si", 0.6667, 0.8333, 0.2304], ["Si", 0.5, 1.0, 0.2304], ["Si", 0.6667, 0.3333, 0.2304], ["Si", 0.8333, 0.6667, 0.2304], ["Si", 0.8333, 0.1667, 0.2304], ["C", 0.1667, 0.6667, 0.2448], ["C", 0.3333, 0.0, 0.2448], ["C", 0.1667, 0.1667, 0.2448], ["C", 0.3333, 0.5, 0.2448], ["C", 0.5, 0.8333, 0.2448], ["C", 0.5, 0.3333, 0.2448], ["C", 0.6667, 0.6667, 0.2448], ["C", 0.8333, 0.0, 0.2448], ["C", 0.6667, 0.1667, 0.2448], ["C", 0.8333, 0.5, 0.2448], ["C", 0.0, 0.8333, 0.2448], ["C", 0.0, 0.3333, 0.2448], ["H", 0.1667, 0.6667, 0.2693], ["H", 0.3333, 0.0, 0.2693], ["H", 0.1667, 0.1667, 0.2693], ["H", 0.3333, 0.5, 0.2693], ["H", 0.5, 0.8333, 0.2693], ["H", 0.5, 0.3333, 0.2693], ["H", 0.6667, 0.6667, 0.2693], ["H", 0.8333, 0.0, 0.2693], ["H", 0.6667, 0.1667, 0.2693], ["H", 0.8333, 0.5, 0.2693], ["H", 0.0, 0.8333, 0.2693], ["H", 0.0, 0.3333, 0.2693], ["O", 0.9927, 0.8491, 0.7259], ["O", 0.3354, 0.6671, 0.9617], ["O", 0.3678, 0.3706, 0.8364], ["Sc", 0.6784, 0.5009, 0.6928], ["O", 0.0265, 0.1625, 0.8467], ["O", 0.8382, 0.6734, 0.6659], ["O", 0.6548, 0.169, 0.7201], ["O", 0.0075, 0.9996, 0.9622], ["O", 0.8387, 0.7922, 0.7865], ["O", 0.695, 0.6715, 0.7237], ["Zr", 0.9466, 0.7548, 0.8216], ["Sc", 0.0298, 0.6642, 0.6928], ["O", 0.156, 0.8258, 0.6652], ["O", 0.1722, 0.2061, 0.7215], ["Sc", 0.8594, 0.1486, 0.8231], ["O", 0.332, 0.9985, 0.9104], ["Sc", 0.273, 0.9366, 0.8175], ["Sc", 0.6577, 0.0035, 0.6939], ["O", 0.3387, 0.1876, 0.6649], ["O", 0.838, 0.5126, 0.7205], ["O", 0.4724, 0.7001, 0.8456], ["O", 0.944, 0.5546, 0.7771], ["Sc", 0.3507, 0.5263, 0.814], ["O", 0.5593, 0.2562, 0.84], ["Zr", 0.335, 0.3608, 0.6935], ["Sc", 0.17, 0.6971, 0.7718], ["O", 0.8565, 0.5512, 0.8382], ["O", 0.1133, 0.8573, 0.7803], ["O", 0.3975, 0.9219, 0.8507], ["Sc", 0.832, 0.8436, 0.9364], ["O", 0.0146, 0.5198, 0.9611], ["O", 0.9464, 0.2963, 0.7872], ["Sc", 0.8285, 0.3467, 0.7504], ["O", 0.8357, 0.5167, 0.9064], ["O", 0.3292, 0.1725, 0.9636], ["Zr", 0.5096, 0.0532, 0.7564], ["O", 0.6773, 0.1786, 0.8916], ["O", 0.176, 0.6686, 0.9091], ["O", 0.6347, 0.4974, 0.7778], ["Sc", 0.8198, 0.155, 0.9164], ["O", 0.8304, 0.1624, 0.6649], ["Sc", 0.3611, 0.8544, 0.9346], ["O", 0.9909, 0.0107, 0.6655], ["Zr", 0.1922, 0.0468, 0.9317], ["O", 0.498, 0.3516, 0.7148], ["Zr", 0.6481, 0.4635, 0.9303], ["Zr", 0.6568, 0.8084, 0.8728], ["Sc", 0.9928, 0.189, 0.6934], ["O", 0.3458, 0.5175, 0.7223], ["O", 0.5085, 0.0168, 0.665], ["Zr", 0.1246, 0.3232, 0.761], ["O", 0.6597, 0.8176, 0.9623], ["O", 0.8346, 0.1697, 0.961], ["Sc", 0.8238, 0.9472, 0.7626], ["O", 0.6361, 0.2455, 0.7763], ["O", 0.6602, 0.6688, 0.9105], ["Sc", 0.3012, 0.7023, 0.8688], ["O", 0.7014, 0.0111, 0.7835], ["O", 0.9922, 0.322, 0.7276], ["O", 0.8276, 0.8003, 0.8534], ["O", 0.8387, 0.6693, 0.9609], ["O", 0.1778, 0.1548, 0.8964], ["Sc", 0.8373, 0.6487, 0.7548], ["Sc", 0.3495, 0.7014, 0.7078], ["Sc", 0.5129, 0.5599, 0.754], ["O", 0.1903, 0.4994, 0.8467], ["O", 0.0012, 0.5105, 0.6647], ["O", 0.8209, 0.9712, 0.9019], ["O", 0.3425, 0.3834, 0.777], ["O", 0.0121, 0.314, 0.9032], ["O", 0.1703, 0.3461, 0.9632], ["O", 0.164, 0.328, 0.6643], ["Sc", 0.2053, 0.3309, 0.8691], ["O", 0.5094, 0.8825, 0.7257], ["Sc", 0.4779, 0.11, 0.878], ["O", 0.6525, 0.3347, 0.6645], ["Sc", 0.8439, 0.8441, 0.6929], ["O", 0.506, 0.5016, 0.6642], ["O", 0.4997, 0.9917, 0.9631], ["Sc", 0.0076, 0.6767, 0.9297], ["O", 0.337, 0.6722, 0.6643], ["Zr", 0.4907, 0.3169, 0.8016], ["O", 0.8654, 0.314, 0.8444], ["O", 0.1925, 0.5238, 0.7844], ["Sc", 0.54, 0.8616, 0.8109], ["Sc", 0.4873, 0.1674, 0.6918], ["O", 0.6669, 0.3448, 0.9627], ["O", 0.3472, 0.1145, 0.7861], ["Sc", 0.0047, 0.9934, 0.8715], ["Zr", 0.746, 0.3835, 0.8671], ["O", 0.4826, 0.802, 0.9035], ["O", 0.0343, 0.0971, 0.7714], ["O", 0.3852, 0.8776, 0.7856], ["O", 0.3501, 0.0473, 0.728], ["O", 0.1379, 0.7099, 0.8233], ["O", 0.1735, 0.6881, 0.7261], ["O", 0.5535, 0.3348, 0.8962], ["O", 0.6971, 0.9697, 0.8439], ["O", 0.3152, 0.5009, 0.9054], ["Sc", 0.0118, 0.4826, 0.8184], ["Zr", 0.1412, 0.4629, 0.9314], ["O", 0.1745, 0.8409, 0.961], ["O", 0.1094, 0.9357, 0.8416], ["O", 0.009, 0.8584, 0.9121], ["O", 0.6765, 0.8466, 0.6659], ["Zr", 0.1635, 0.0195, 0.7492], ["Sc", 0.4837, 0.6461, 0.9334], ["O", 0.5119, 0.5037, 0.9617], ["O", 0.5081, 0.6886, 0.7857], ["O", 0.8316, 0.0033, 0.7171]]}, "structure_after_r2scan": {"lattice_angstrom": [[9.228, 5.328, 0.0], [-9.228, 5.328, 0.0], [0.0, 0.0, 43.719]], "sites_fractional": [["Si", 0.0008, 0.5016, 0.6277], ["Si", 0.1651, 0.832, 0.6282], ["Si", 0.9981, 0.0011, 0.6275], ["Si", 0.1647, 0.3331, 0.6261], ["Si", 0.3323, 0.6674, 0.6273], ["Si", 0.3319, 0.1684, 0.6268], ["Si", 0.5002, 0.5005, 0.6264], ["Si", 0.6665, 0.8347, 0.6276], ["Si", 0.4992, 0.001, 0.6269], ["Si", 0.6644, 0.3327, 0.6267], ["Si", 0.8345, 0.6675, 0.6267], ["Si", 0.8316, 0.1663, 0.627], ["C", 0.1666, 0.6673, 0.6125], ["C", 0.3319, 0.0006, 0.6136], ["C", 0.1651, 0.1663, 0.6127], ["C", 0.3327, 0.5, 0.6129], ["C", 0.5, 0.8343, 0.6131], ["C", 0.4989, 0.3336, 0.612], ["C", 0.6671, 0.6679, 0.6132], ["C", 0.8322, 0.0003, 0.6125], ["C", 0.6661, 0.1673, 0.6127], ["C", 0.8324, 0.5, 0.6131], ["C", 0.9996, 0.8348, 0.6132], ["C", 0.9986, 0.3336, 0.6131], ["Si", 0.1666, 0.6668, 0.5696], ["Si", 0.3329, 0.9998, 0.5698], ["Si", 0.1662, 0.1662, 0.5693], ["Si", 0.333, 0.4998, 0.5694], ["Si", 0.5001, 0.8337, 0.5696], ["Si", 0.4997, 0.3333, 0.5692], ["Si", 0.6669, 0.6671, 0.5695], ["Si", 0.833, 0.9999, 0.5694], ["Si", 0.6666, 0.1667, 0.5694], ["Si", 0.8332, 0.5, 0.5696], ["Si", 0.9999, 0.8336, 0.5697], ["Si", 0.9997, 0.3334, 0.5695], ["C", 0.1667, 0.5, 0.555], ["C", 0.3333, 0.8333, 0.555], ["C", 0.1667, 1.0, 0.555], ["C", 0.3333, 0.3333, 0.555], ["C", 0.5, 0.6667, 0.555], ["C", 0.5, 0.1667, 0.555], ["C", 0.6667, 0.5, 0.555], ["C", 0.8333, 0.8333, 0.555], ["C", 0.6667, 1.0, 0.555], ["C", 0.8333, 0.3333, 0.555], ["C", 0.0, 0.6667, 0.555], ["C", 0.0, 0.1667, 0.555], ["Si", 0.1667, 0.5, 0.5116], ["Si", 0.3333, 0.8333, 0.5116], ["Si", 0.1667, 1.0, 0.5116], ["Si", 0.3333, 0.3333, 0.5116], ["Si", 0.5, 0.6667, 0.5116], ["Si", 0.5, 0.1667, 0.5116], ["Si", 0.6667, 0.5, 0.5116], ["Si", 0.8333, 0.8333, 0.5116], ["Si", 0.6667, 1.0, 0.5116], ["Si", 0.8333, 0.3333, 0.5116], ["Si", 0.0, 0.6667, 0.5116], ["Si", 0.0, 0.1667, 0.5116], ["C", 0.1667, 0.6667, 0.4972], ["C", 0.3333, 0.0, 0.4972], ["C", 0.1667, 0.1667, 0.4972], ["C", 0.3333, 0.5, 0.4972], ["C", 0.5, 0.8333, 0.4972], ["C", 0.5, 0.3333, 0.4972], ["C", 0.6667, 0.6667, 0.4972], ["C", 0.8333, 0.0, 0.4972], ["C", 0.6667, 0.1667, 0.4972], ["C", 0.8333, 0.5, 0.4972], ["C", 0.0, 0.8333, 0.4972], ["C", 0.0, 0.3333, 0.4972], ["Si", 0.1667, 0.6667, 0.454], ["Si", 0.3333, 0.0, 0.454], ["Si", 0.1667, 0.1667, 0.454], ["Si", 0.3333, 0.5, 0.454], ["Si", 0.5, 0.8333, 0.454], ["Si", 0.5, 0.3333, 0.454], ["Si", 0.6667, 0.6667, 0.454], ["Si", 0.8333, 0.0, 0.454], ["Si", 0.6667, 0.1667, 0.454], ["Si", 0.8333, 0.5, 0.454], ["Si", 0.0, 0.8333, 0.454], ["Si", 0.0, 0.3333, 0.454], ["C", 1.0, 0.5, 0.4398], ["C", 0.1667, 0.8333, 0.4398], ["C", 0.0, 0.0, 0.4398], ["C", 0.1667, 0.3333, 0.4398], ["C", 0.3333, 0.6667, 0.4398], ["C", 0.3333, 0.1667, 0.4398], ["C", 0.5, 0.5, 0.4398], ["C", 0.6667, 0.8333, 0.4398], ["C", 0.5, 1.0, 0.4398], ["C", 0.6667, 0.3333, 0.4398], ["C", 0.8333, 0.6667, 0.4398], ["C", 0.8333, 0.1667, 0.4398], ["Si", 1.0, 0.5, 0.3965], ["Si", 0.1667, 0.8333, 0.3965], ["Si", 0.0, 0.0, 0.3965], ["Si", 0.1667, 0.3333, 0.3965], ["Si", 0.3333, 0.6667, 0.3965], ["Si", 0.3333, 0.1667, 0.3965], ["Si", 0.5, 0.5, 0.3965], ["Si", 0.6667, 0.8333, 0.3965], ["Si", 0.5, 1.0, 0.3965], ["Si", 0.6667, 0.3333, 0.3965], ["Si", 0.8333, 0.6667, 0.3965], ["Si", 0.8333, 0.1667, 0.3965], ["C", 0.1667, 0.6667, 0.382], ["C", 0.3333, 0.0, 0.382], ["C", 0.1667, 0.1667, 0.382], ["C", 0.3333, 0.5, 0.382], ["C", 0.5, 0.8333, 0.382], ["C", 0.5, 0.3333, 0.382], ["C", 0.6667, 0.6667, 0.382], ["C", 0.8333, 0.0, 0.382], ["C", 0.6667, 0.1667, 0.382], ["C", 0.8333, 0.5, 0.382], ["C", 0.0, 0.8333, 0.382], ["C", 0.0, 0.3333, 0.382], ["H", 0.1667, 0.6667, 0.3576], ["H", 0.3333, 0.0, 0.3576], ["H", 0.1667, 0.1667, 0.3576], ["H", 0.3333, 0.5, 0.3576], ["H", 0.5, 0.8333, 0.3576], ["H", 0.5, 0.3333, 0.3576], ["H", 0.6667, 0.6667, 0.3576], ["H", 0.8333, 0.0, 0.3576], ["H", 0.6667, 0.1667, 0.3576], ["H", 0.8333, 0.5, 0.3576], ["H", 0.0, 0.8333, 0.3576], ["H", 0.0, 0.3333, 0.3576], ["Si", 0.0008, 0.4999, 0.9993], ["Si", 0.1687, 0.834, 0.9995], ["Si", 0.0009, 0.0001, 0.0], ["Si", 0.1664, 0.3324, 0.0003], ["Si", 0.3337, 0.6649, 0.0003], ["Si", 0.3336, 0.1666, 0.0005], ["Si", 0.5009, 0.4968, 0.9999], ["Si", 0.6644, 0.8298, 0.9998], ["Si", 0.5011, 0.9988, 0.9997], ["Si", 0.6662, 0.331, 0.9999], ["Si", 0.8335, 0.664, 0.9996], ["Si", 0.8328, 0.1655, 0.9981], ["C", 0.1675, 0.6666, 0.0137], ["C", 0.3339, 0.9994, 0.0142], ["C", 0.1661, 0.166, 0.0145], ["C", 0.335, 0.4991, 0.0141], ["C", 0.4998, 0.8313, 0.0143], ["C", 0.5004, 0.332, 0.0145], ["C", 0.6674, 0.6644, 0.014], ["C", 0.8325, 0.9983, 0.0133], ["C", 0.6673, 0.1656, 0.0137], ["C", 0.8342, 0.499, 0.0137], ["C", 0.0005, 0.8319, 0.0136], ["C", 0.9991, 0.3329, 0.0137], ["Si", 0.1669, 0.6668, 0.0573], ["Si", 0.3333, 0.9997, 0.0574], ["Si", 0.1662, 0.1665, 0.0576], ["Si", 0.3339, 0.5, 0.0575], ["Si", 0.5, 0.8329, 0.0575], ["Si", 0.5, 0.3331, 0.0576], ["Si", 0.6669, 0.6662, 0.0574], ["Si", 0.833, 0.9998, 0.057], ["Si", 0.6668, 0.1665, 0.0571], ["Si", 0.8336, 0.4998, 0.0573], ["Si", 0.0, 0.8329, 0.0573], ["Si", 0.9993, 0.3331, 0.0571], ["C", 0.1667, 0.5, 0.0719], ["C", 0.3333, 0.8333, 0.0719], ["C", 0.1667, 1.0, 0.0719], ["C", 0.3333, 0.3333, 0.0719], ["C", 0.5, 0.6667, 0.0719], ["C", 0.5, 0.1667, 0.0719], ["C", 0.6667, 0.5, 0.0719], ["C", 0.8333, 0.8333, 0.0719], ["C", 0.6667, 1.0, 0.0719], ["C", 0.8333, 0.3333, 0.0719], ["C", 0.0, 0.6667, 0.0719], ["C", 0.0, 0.1667, 0.0719], ["Si", 0.1667, 0.5, 0.1152], ["Si", 0.3333, 0.8333, 0.1152], ["Si", 0.1667, 1.0, 0.1152], ["Si", 0.3333, 0.3333, 0.1152], ["Si", 0.5, 0.6667, 0.1152], ["Si", 0.5, 0.1667, 0.1152], ["Si", 0.6667, 0.5, 0.1152], ["Si", 0.8333, 0.8333, 0.1152], ["Si", 0.6667, 1.0, 0.1152], ["Si", 0.8333, 0.3333, 0.1152], ["Si", 0.0, 0.6667, 0.1152], ["Si", 0.0, 0.1667, 0.1152], ["C", 0.1667, 0.6667, 0.1296], ["C", 0.3333, 0.0, 0.1296], ["C", 0.1667, 0.1667, 0.1296], ["C", 0.3333, 0.5, 0.1296], ["C", 0.5, 0.8333, 0.1296], ["C", 0.5, 0.3333, 0.1296], ["C", 0.6667, 0.6667, 0.1296], ["C", 0.8333, 0.0, 0.1296], ["C", 0.6667, 0.1667, 0.1296], ["C", 0.8333, 0.5, 0.1296], ["C", 0.0, 0.8333, 0.1296], ["C", 0.0, 0.3333, 0.1296], ["Si", 0.1667, 0.6667, 0.1728], ["Si", 0.3333, 0.0, 0.1728], ["Si", 0.1667, 0.1667, 0.1728], ["Si", 0.3333, 0.5, 0.1728], ["Si", 0.5, 0.8333, 0.1728], ["Si", 0.5, 0.3333, 0.1728], ["Si", 0.6667, 0.6667, 0.1728], ["Si", 0.8333, 0.0, 0.1728], ["Si", 0.6667, 0.1667, 0.1728], ["Si", 0.8333, 0.5, 0.1728], ["Si", 0.0, 0.8333, 0.1728], ["Si", 0.0, 0.3333, 0.1728], ["C", 1.0, 0.5, 0.1871], ["C", 0.1667, 0.8333, 0.1871], ["C", 0.0, 0.0, 0.1871], ["C", 0.1667, 0.3333, 0.1871], ["C", 0.3333, 0.6667, 0.1871], ["C", 0.3333, 0.1667, 0.1871], ["C", 0.5, 0.5, 0.1871], ["C", 0.6667, 0.8333, 0.1871], ["C", 0.5, 1.0, 0.1871], ["C", 0.6667, 0.3333, 0.1871], ["C", 0.8333, 0.6667, 0.1871], ["C", 0.8333, 0.1667, 0.1871], ["Si", 1.0, 0.5, 0.2304], ["Si", 0.1667, 0.8333, 0.2304], ["Si", 0.0, 0.0, 0.2304], ["Si", 0.1667, 0.3333, 0.2304], ["Si", 0.3333, 0.6667, 0.2304], ["Si", 0.3333, 0.1667, 0.2304], ["Si", 0.5, 0.5, 0.2304], ["Si", 0.6667, 0.8333, 0.2304], ["Si", 0.5, 1.0, 0.2304], ["Si", 0.6667, 0.3333, 0.2304], ["Si", 0.8333, 0.6667, 0.2304], ["Si", 0.8333, 0.1667, 0.2304], ["C", 0.1667, 0.6667, 0.2448], ["C", 0.3333, 0.0, 0.2448], ["C", 0.1667, 0.1667, 0.2448], ["C", 0.3333, 0.5, 0.2448], ["C", 0.5, 0.8333, 0.2448], ["C", 0.5, 0.3333, 0.2448], ["C", 0.6667, 0.6667, 0.2448], ["C", 0.8333, 0.0, 0.2448], ["C", 0.6667, 0.1667, 0.2448], ["C", 0.8333, 0.5, 0.2448], ["C", 0.0, 0.8333, 0.2448], ["C", 0.0, 0.3333, 0.2448], ["H", 0.1667, 0.6667, 0.2693], ["H", 0.3333, 0.0, 0.2693], ["H", 0.1667, 0.1667, 0.2693], ["H", 0.3333, 0.5, 0.2693], ["H", 0.5, 0.8333, 0.2693], ["H", 0.5, 0.3333, 0.2693], ["H", 0.6667, 0.6667, 0.2693], ["H", 0.8333, 0.0, 0.2693], ["H", 0.6667, 0.1667, 0.2693], ["H", 0.8333, 0.5, 0.2693], ["H", 0.0, 0.8333, 0.2693], ["H", 0.0, 0.3333, 0.2693], ["O", 0.99, 0.8373, 0.7249], ["O", 0.332, 0.6611, 0.9617], ["O", 0.3604, 0.3571, 0.8368], ["Sc", 0.6764, 0.4946, 0.6923], ["O", 0.0187, 0.1505, 0.8472], ["O", 0.8357, 0.6682, 0.6656], ["O", 0.6515, 0.16, 0.7198], ["O", 0.0038, 0.9934, 0.9621], ["O", 0.8334, 0.7796, 0.786], ["O", 0.6929, 0.6634, 0.7239], ["Zr", 0.9386, 0.7423, 0.8216], ["Sc", 0.0297, 0.6613, 0.6926], ["O", 0.1551, 0.8229, 0.6651], ["O", 0.1688, 0.1969, 0.721], ["Sc", 0.8517, 0.1377, 0.8238], ["O", 0.3282, 0.9905, 0.9101], ["Sc", 0.2654, 0.9215, 0.8172], ["Sc", 0.6562, 0.9969, 0.6932], ["O", 0.3373, 0.1821, 0.6647], ["O", 0.8342, 0.5028, 0.72], ["O", 0.4673, 0.6876, 0.8456], ["O", 0.9392, 0.5396, 0.7765], ["Sc", 0.3456, 0.5127, 0.8143], ["O", 0.5539, 0.2429, 0.84], ["Zr", 0.3324, 0.3527, 0.6931], ["Sc", 0.1661, 0.6832, 0.7712], ["O", 0.8476, 0.5386, 0.8379], ["O", 0.1078, 0.8429, 0.7795], ["O", 0.3897, 0.9073, 0.8505], ["Sc", 0.8286, 0.8362, 0.9365], ["O", 0.0111, 0.5133, 0.9612], ["O", 0.941, 0.2815, 0.7875], ["Sc", 0.8243, 0.3355, 0.7501], ["O", 0.8311, 0.5081, 0.9065], ["O", 0.3263, 0.166, 0.9634], ["Zr", 0.5064, 0.0395, 0.756], ["O", 0.6742, 0.1662, 0.8911], ["O", 0.1709, 0.6603, 0.9092], ["O", 0.6315, 0.4822, 0.7773], ["Sc", 0.8158, 0.145, 0.9168], ["O", 0.8291, 0.1583, 0.6648], ["Sc", 0.3568, 0.8474, 0.9348], ["O", 0.9888, 0.005, 0.6653], ["Zr", 0.1889, 0.038, 0.932], ["O", 0.4968, 0.3453, 0.7146], ["Zr", 0.643, 0.4553, 0.9306], ["Zr", 0.6515, 0.7998, 0.8729], ["Sc", 0.9908, 0.1827, 0.693], ["O", 0.3436, 0.508, 0.7223], ["O", 0.507, 0.0119, 0.6648], ["Zr", 0.1189, 0.3084, 0.7613], ["O", 0.6575, 0.8132, 0.9621], ["O", 0.8338, 0.1646, 0.9611], ["Sc", 0.8179, 0.9337, 0.7619], ["O", 0.6313, 0.2302, 0.7764], ["O", 0.6555, 0.6606, 0.9105], ["Sc", 0.2963, 0.6907, 0.8691], ["O", 0.6957, 0.9967, 0.783], ["O", 0.9886, 0.3115, 0.7279], ["O", 0.8209, 0.7906, 0.853], ["O", 0.8349, 0.6627, 0.9608], ["O", 0.1719, 0.1444, 0.8966], ["Sc", 0.8324, 0.6352, 0.7546], ["Sc", 0.3488, 0.692, 0.7075], ["Sc", 0.5084, 0.545, 0.7539], ["O", 0.1849, 0.4881, 0.8466], ["O", 0.0009, 0.5076, 0.6646], ["O", 0.8173, 0.962, 0.9017], ["O", 0.3381, 0.3686, 0.7771], ["O", 0.0075, 0.305, 0.9035], ["O", 0.1675, 0.3405, 0.9632], ["O", 0.1624, 0.3236, 0.6643], ["Sc", 0.1981, 0.319, 0.8697], ["O", 0.5093, 0.8736, 0.7254], ["Sc", 0.4749, 0.0971, 0.8776], ["O", 0.6508, 0.329, 0.6644], ["Sc", 0.842, 0.8377, 0.6924], ["O", 0.5033, 0.4962, 0.6643], ["O", 0.4956, 0.986, 0.9629], ["Sc", 0.0026, 0.6679, 0.93], ["O", 0.3368, 0.6675, 0.6642], ["Zr", 0.486, 0.3021, 0.8013], ["O", 0.8627, 0.3058, 0.8451], ["O", 0.1874, 0.5101, 0.7843], ["Sc", 0.5344, 0.8464, 0.8102], ["Sc", 0.4849, 0.1604, 0.6917], ["O", 0.6645, 0.3393, 0.9627], ["O", 0.3415, 0.0999, 0.7862], ["Sc", 0.0007, 0.9817, 0.8716], ["Zr", 0.7408, 0.3734, 0.8676], ["O", 0.4781, 0.7943, 0.9035], ["O", 0.03, 0.0827, 0.7708], ["O", 0.3792, 0.8626, 0.7852], ["O", 0.3482, 0.0385, 0.7277], ["O", 0.1303, 0.6966, 0.8228], ["O", 0.1731, 0.6798, 0.7257], ["O", 0.5507, 0.3243, 0.8964], ["O", 0.6876, 0.9587, 0.8437], ["O", 0.3102, 0.4942, 0.9055], ["Sc", 0.0067, 0.4708, 0.8183], ["Zr", 0.1364, 0.455, 0.9318], ["O", 0.1713, 0.8355, 0.9609], ["O", 0.1026, 0.9229, 0.8411], ["O", 0.0046, 0.8494, 0.912], ["O", 0.6748, 0.8411, 0.6656], ["Zr", 0.1601, 0.0075, 0.7489], ["Sc", 0.4799, 0.6395, 0.9336], ["O", 0.5078, 0.4977, 0.9617], ["O", 0.5033, 0.673, 0.7857], ["O", 0.8297, 0.9963, 0.7167]]}, "definitions": "The barrier for holes is the channel's valence edge less the insulator's, and that for electrons is the insulator's conduction edge less the channel's. By our own rule, the glass's valence edge passes over one filled level for every 20 anions, which in oxides usually puts it 0.2 to 0.7 eV under the highest, and with nitrogen can put it further. Its conduction edge passes over up to as many empty levels that are spread over fewer than ten atoms.", "run_times": ["r²SCAN and HSE06 on the channel's crystal (8 atoms): 8 s on 16 vCPUs (Intel Xeon).", "melt, quench and vibrations of the glass with PET-MAD, 6 runs (106 atoms): 1,448 to 1,593 s each on 4 vCPUs (AMD EPYC, Intel Xeon).", "r²SCAN relaxation of the glass in the DFT code, 6 runs (106 atoms): 140 to 406 s each on 16 vCPUs (AMD EPYC, Intel Xeon).", "levels of the glass in the DFT code, once with HSE06 and twice with dielectric-dependent PBE0, 6 runs (106 atoms): 230 to 471 s each on 16 vCPUs (AMD EPYC, Intel Xeon).", "melt and quench of the insulator on the channel with PET-MAD, 10 runs (278 atoms): 584 to 1,831 s each on 16 vCPUs (AMD EPYC, Intel Xeon).", "r²SCAN relaxation of the stack in the DFT code, 10 runs (374 atoms): 157 to 409 s each on 16 vCPUs (AMD EPYC)."]}